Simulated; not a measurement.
{"material": "Pm-3m NbO(110) on P2₁/m NbSe₃(001)", "family": "joints between two conductors", "design": {"substrate": "NbSe3", "film": "NbO", "fit": 1}, "method": "One abrupt interface between two stoichiometric slabs in vacuum, at 0 K, with the film strained to the substrate. Indices are on the axes of each space group's standard setting. Each crystal was relaxed beforehand in r²SCAN+rVV10 in VASP. The learned potential PET-MAD ranked its faces and endings, and with D3 chose the arrangement, and but for magnetic metals and some other magnets set the film's thinning and inner displacements and each slab's far face, which DFT holds as they are. r²SCAN+rVV10 in our DFT code (PAW, 480 eV, dipole correction) relaxed up to 6 Å on each side of the interface, and the same atoms of each slab alone, for up to three pairs of endings. The values are those of the pair whose joined cell has the lowest energy in that DFT, once their unlike far faces are allowed for. The joined cells have the same atoms, and what one far face costs more than another is taken from single points of the same method, on slabs as wide as one repeat of the ending, which have those far faces, as the potential relaxed them, under the same top.", "check_against_measurements": {"summary": "The works were compared with published values for 30 pairs. The 6 pairs of solid elements, whose values rest on estimated surface energies, were 0.27 J/m² off (root mean square), but the 24 of a metal on a carbide, nitride or boride, mostly measured as liquid drops and then raised by 28% (the median by which the solid metals' calculated surface energies exceed their liquids' measured surface tensions), were 1.3 J/m² too high on average, and their differences hardly beat predicting none (1.15 against 1.26 J/m²). The work functions of 41 faces, nearly all of elements, were 0.31 eV off, and 0.11 eV too low on average. Works between other compounds, and the distance, are unchecked. About a fifth of the library was added after this comparison: most of its magnets, ordered alloys and semimetals, every crystal of over 24 atoms, and those with Pr, Nd or a noble gas.", "properties": {"work of separation": {"bar": "missed, with an error in a change of 1.18 J/m², against a bar of 0.45 and 1.44 for predicting no change", "least_change_taken_as_resolved": "1.45 J/m²"}, "contact potential": {"bar": "missed, with an error in a change of 0.41 eV, against a bar of 0.30 and 0.82 for predicting no change", "least_change_taken_as_resolved": "0.45 eV"}}}, "warnings": ["Nothing tests how far the two crystals would react in time, or whether this interface could be grown. Other faces, endings or oxygen contents can give very different values."], "caution": "Some of these results are doubtful; see the notes after them.", "substrate": {"formula": "NbSe3", "space_group": "P2_1/m", "lattice_lengths_A": [10.082, 3.496, 15.575], "face": "(001)", "cells_in_the_ending": 1, "outer_planes_before_relaxing": "Se, Se₂ at 0.5 Å, Nb at 1.0 Å, Nb at 2.3 Å", "on_the_relaxed_bare_face": "each element's outermost atom lies at a depth of 0.0 Å for Se and 1.4 Å for Nb", "bare_work_function_eV": 5.34}, "film": {"formula": "NbO", "space_group": "Pm-3m", "lattice_lengths_A": [4.208, 4.208, 4.208], "face": "(110)", "cells_in_the_ending": 1, "outer_planes_before_relaxing": "NbO, NbO at 1.5 Å, Nb₂O₂ at 3.0 Å (the cut goes through a plane of Nb₂O₂, and leaves it partly filled, with NbO)", "on_the_relaxed_bare_face": "each element's outermost atom lies at a depth of 0.0 Å for O and 0.4 Å for Nb", "note": "The lattice lengths are the unstrained crystal's, and the bare levels the strained film's.", "bare_work_function_eV": 2.48}, "fit": "3 cells of NbO(110) on 2 of NbSe₃(001), with [1-11] along [010], in 70.5 Å² and 120 atoms; the film is strained by −2.2% and −4.1% in the plane and +2.8% along its normal", "values": {"work_of_separation_J_per_m2": 1.47, "shortest_distance_across_A": 2.53, "contact_potential_eV": -2.86}, "standard_errors": {}, "definitions": {"work_of_separation_J_per_m2": "The energy to part the interface into two relaxed slabs, with the film still strained.", "shortest_distance_across_A": "The shortest distance between an atom of the substrate and one of the film.", "contact_potential_eV": "The film's work function less the substrate's, on the bare faces that join."}, "search": ["the learned potential PET-MAD, with D3's dispersion, relaxed 32 placings of 2 pairs of endings, and has a work of separation of 1.37 J/m² for this one", "NbSe₃ ends, before relaxing and in one cell of its face, in Se, Se₂ at 0.5 Å, Nb at 1.0 Å, Nb at 2.3 Å", "NbO ends, before relaxing and in one cell of its face, in NbO, NbO at 1.5 Å, Nb₂O₂ at 3.0 Å (the cut goes through a plane of Nb₂O₂, and leaves it partly filled, with NbO)"], "other_endings": ["in the same DFT with NbSe₃ ending in Se₃, Nb at 0.8 Å, Nb at 2.0 Å, Se₃ at 2.6 Å, which ranks 0.17 J/m² behind: contact potential −2.36 eV and work of separation 1.49 J/m², with a bare work function of 4.84 eV for NbSe₃ and Nb–Se nearest across (its joined cell's furthest atom, of Se, moved 1.51 Å; less sure, for a rearranged joined cell, a rearranged bare slab and the start of a reaction or of mixing)"], "bonding": "shortest distance across 2.53 Å (Nb–Se, the film's atom first); contacts within 1.17 times their covalent radii and 0.7 Å of both atoms' shortest: Nb–Se 11.3 per nm² at 2.53–2.93 Å, Nb–Nb 1.4 per nm² at 3.04 Å", "structure": {"cell_A": [[6.992, 0.0, 0.0], [0.0, 10.082, 0.0], [0.0, 0.0, 40.32]], "symbols": "Se Se Se Nb Nb Se Se Se Se Se Se Nb Nb Se Se Se Se Se Se Nb Nb Se Se Se Se Se Se Nb Nb Se Se Se Se Se Se Nb Nb Se Se Se Se Se Se Nb Nb Se Se Se Nb O Nb O Nb Nb O O Nb O Nb Nb O O Nb O Nb Nb O O Nb O Nb O Nb O Nb O Nb Nb O O Nb O Nb Nb O O Nb O Nb Nb O O Nb O Nb O Nb O Nb O Nb Nb O O Nb O Nb Nb O O Nb O Nb Nb O O Nb O Nb O", "substrate_atoms": 48, "positions_from_the_learned_potential_A": [[2.62, 0.15, 6.72], [0.88, 3.09, 7.0], [2.62, 6.8, 6.93], [0.88, 8.57, 7.74], [2.62, 2.07, 8.72], [0.87, 4.03, 9.13], [2.62, 7.43, 9.37], [0.88, 0.34, 9.62], [2.62, 2.26, 11.44], [2.62, 8.71, 11.85], [0.87, 5.86, 12.01], [0.87, 0.52, 12.47], [2.62, 6.75, 13.78], [2.62, 1.4, 14.23], [0.87, 4.78, 14.24], [0.87, 8.59, 14.53], [2.63, 6.74, 16.48], [2.64, 0.59, 16.64], [0.81, 3.88, 16.58], [1.03, 8.65, 17.32], [2.58, 4.71, 18.36], [2.67, 9.83, 19.13], [0.89, 6.58, 19.18], [0.81, 2.88, 19.2], [6.12, 0.15, 6.72], [4.37, 3.09, 7.0], [6.12, 6.8, 6.93], [4.37, 8.57, 7.74], [6.12, 2.07, 8.72], [4.37, 4.03, 9.13], [6.12, 7.43, 9.37], [4.37, 0.34, 9.62], [6.12, 2.26, 11.44], [6.12, 8.71, 11.85], [4.37, 5.86, 12.01], [4.37, 0.52, 12.47], [6.12, 6.75, 13.78], [6.12, 1.4, 14.23], [4.37, 4.78, 14.24], [4.37, 8.59, 14.53], [6.12, 6.83, 16.55], [6.12, 0.42, 16.72], [4.39, 3.63, 16.86], [4.23, 8.66, 17.28], [6.07, 4.7, 18.37], [6.09, 9.32, 19.07], [4.34, 6.57, 19.13], [4.04, 3.8, 20.45], [6.73, 8.16, 33.13], [5.3, 6.66, 33.6], [4.49, 7.23, 31.81], [0.96, 7.29, 31.92], [2.07, 6.48, 30.38], [6.73, 8.16, 30.43], [5.51, 6.52, 30.22], [0.83, 4.85, 30.53], [6.78, 5.6, 28.84], [5.59, 8.98, 28.86], [6.77, 8.14, 27.33], [2.12, 6.44, 27.29], [0.94, 4.77, 27.32], [5.6, 6.46, 27.32], [4.44, 7.26, 25.8], [0.94, 7.31, 25.8], [2.11, 6.46, 24.25], [6.71, 8.19, 24.29], [5.59, 6.49, 24.22], [0.88, 4.81, 24.37], [6.97, 5.71, 22.8], [5.61, 8.94, 22.74], [2.63, 6.03, 21.09], [1.1, 4.75, 21.51], [2.06, 1.44, 33.13], [0.64, 10.02, 33.6], [6.82, 0.51, 31.81], [3.29, 0.56, 31.92], [4.4, 9.84, 30.38], [2.07, 1.44, 30.43], [0.85, 9.88, 30.22], [3.17, 8.21, 30.53], [2.12, 8.96, 28.84], [0.92, 2.26, 28.86], [2.1, 1.42, 27.33], [4.45, 9.8, 27.29], [3.27, 8.14, 27.32], [0.94, 9.82, 27.32], [6.77, 0.56, 25.78], [3.26, 0.57, 25.78], [4.35, 9.86, 24.15], [2.05, 1.44, 24.23], [0.86, 9.87, 24.13], [3.21, 8.17, 24.34], [2.13, 8.83, 22.75], [0.95, 2.26, 22.75], [4.47, 9.81, 21.37], [3.2, 7.99, 21.36], [4.39, 4.8, 33.13], [2.97, 3.3, 33.6], [2.16, 3.87, 31.81], [5.62, 3.93, 31.92], [6.73, 3.12, 30.38], [4.4, 4.8, 30.43], [3.18, 3.16, 30.22], [5.5, 1.49, 30.53], [4.45, 2.24, 28.84], [3.25, 5.62, 28.86], [4.43, 4.78, 27.33], [6.78, 3.08, 27.29], [5.6, 1.41, 27.32], [3.27, 3.1, 27.32], [2.14, 3.94, 25.79], [5.62, 3.92, 25.83], [6.72, 3.1, 24.23], [4.44, 4.79, 24.34], [3.23, 3.14, 24.17], [5.52, 1.45, 24.31], [4.41, 2.19, 22.66], [3.4, 5.64, 22.89], [6.7, 3.17, 21.49], [5.64, 1.37, 21.28]], "relaxed_positions_A": [[2.62, 0.15, 6.72], [0.88, 3.09, 7.0], [2.62, 6.8, 6.93], [0.88, 8.57, 7.74], [2.62, 2.07, 8.72], [0.87, 4.03, 9.13], [2.62, 7.43, 9.37], [0.88, 0.34, 9.62], [2.62, 2.26, 11.44], [2.62, 8.71, 11.85], [0.87, 5.86, 12.01], [0.87, 0.52, 12.47], [2.62, 6.75, 13.78], [2.62, 1.4, 14.23], [0.87, 4.78, 14.24], [0.87, 8.59, 14.53], [2.63, 6.72, 16.48], [2.63, 0.57, 16.74], [0.86, 3.84, 16.59], [1.02, 8.61, 17.33], [2.55, 4.71, 18.4], [2.64, 9.79, 19.12], [0.88, 6.6, 19.19], [0.81, 2.87, 19.27], [6.12, 0.15, 6.72], [4.37, 3.09, 7.0], [6.12, 6.8, 6.93], [4.37, 8.57, 7.74], [6.12, 2.07, 8.72], [4.37, 4.03, 9.13], [6.12, 7.43, 9.37], [4.37, 0.34, 9.62], [6.12, 2.26, 11.44], [6.12, 8.71, 11.85], [4.37, 5.86, 12.01], [4.37, 0.52, 12.47], [6.12, 6.75, 13.78], [6.12, 1.4, 14.23], [4.37, 4.78, 14.24], [4.37, 8.59, 14.53], [6.13, 6.82, 16.55], [6.12, 0.41, 16.84], [4.38, 3.66, 16.9], [4.22, 8.61, 17.3], [6.14, 4.66, 18.36], [6.09, 9.38, 19.08], [4.34, 6.55, 19.19], [3.89, 3.81, 20.57], [6.61, 8.22, 33.16], [5.18, 6.72, 33.63], [4.37, 7.29, 31.84], [0.84, 7.35, 31.95], [1.95, 6.55, 30.41], [6.61, 8.22, 30.46], [5.39, 6.58, 30.25], [0.72, 4.92, 30.56], [6.66, 5.66, 28.87], [5.47, 9.05, 28.89], [6.65, 8.2, 27.36], [2.0, 6.51, 27.32], [0.82, 4.84, 27.35], [5.49, 6.52, 27.35], [4.33, 7.34, 25.85], [0.81, 7.38, 25.86], [1.99, 6.51, 24.32], [6.62, 8.22, 24.33], [5.47, 6.55, 24.27], [0.77, 4.87, 24.4], [6.86, 5.79, 22.81], [5.49, 9.02, 22.82], [2.57, 6.09, 21.11], [0.96, 4.85, 21.53], [1.95, 1.5, 33.16], [0.52, 10.08, 33.63], [6.7, 0.57, 31.84], [3.18, 0.63, 31.95], [4.28, 9.91, 30.41], [1.95, 1.5, 30.46], [0.73, 9.94, 30.25], [3.05, 8.28, 30.56], [2.0, 9.02, 28.87], [0.81, 2.33, 28.89], [1.99, 1.48, 27.36], [4.33, 9.87, 27.32], [3.15, 8.2, 27.35], [0.82, 9.88, 27.35], [6.66, 0.65, 25.82], [3.13, 0.63, 25.83], [4.25, 9.91, 24.23], [1.91, 1.51, 24.25], [0.77, 9.9, 24.23], [3.12, 8.21, 24.37], [2.0, 8.85, 22.79], [0.79, 2.34, 22.8], [4.38, 9.84, 21.41], [3.16, 8.07, 21.43], [4.28, 4.86, 33.16], [2.85, 3.36, 33.63], [2.04, 3.93, 31.84], [5.51, 3.99, 31.95], [6.61, 3.19, 30.41], [4.28, 4.86, 30.46], [3.06, 3.22, 30.25], [5.38, 1.56, 30.56], [4.33, 2.3, 28.87], [3.14, 5.69, 28.89], [4.32, 4.84, 27.36], [6.66, 3.14, 27.32], [5.48, 1.48, 27.35], [3.15, 3.16, 27.35], [2.01, 3.98, 25.83], [5.5, 3.98, 25.87], [6.61, 3.17, 24.24], [4.34, 4.84, 24.37], [3.12, 3.18, 24.25], [5.41, 1.5, 24.35], [4.28, 2.28, 22.72], [3.24, 5.67, 22.96], [6.53, 3.27, 21.42], [5.49, 1.44, 21.33]], "largest_force_eV_per_A": 0.059}, "notes_on_the_results": {"warnings": ["The joined cell has rearranged, moving an atom of Se in NbSe₃ by 1.4 Å, and another search could end elsewhere.", "The comparison with measurements ranked the pairs of endings by their works of separation less the learned potential's costs of cutting their faces, and wasn't repeated with this ranking."]}, "run_times": ["structure search with the learned potential PET-MAD and D3 (120 atoms): 279 s on 16 vCPUs (AMD EPYC).", "r²SCAN+rVV10 relaxation of a slab in our DFT code, 5 runs (48 to 120 atoms): 55 to 575 s each on 16 vCPUs (Intel Xeon).", "r²SCAN+rVV10 single point of a slab in our DFT code, 5 runs (48 to 120 atoms): 138 to 934 s each on 16 vCPUs (Intel Xeon).", "r²SCAN+rVV10 single points of two or three slabs that differ in their far faces, for the ranking, in our DFT code (24 to 48 atoms): 374 s on 16 vCPUs (Intel Xeon)."]}